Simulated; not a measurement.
{"title": "H₂(g) + C₂H₅* → H* + C₂H₆(g), at a surface Ga atom on GaN(11-20)", "sort": "exchange with a surface group", "process": "epitaxy on GaN from the vapour, or its doping, pretreatment or contamination", "equation": "H₂(g) + C₂H₅* → H* + C₂H₆(g)", "surface": "GaN(11-20): the unreconstructed a-plane. It is clean but for the reacting site. The site is two bonded surface atoms (Ga and N), of which the first bears C₂H₅ and the second H. The step takes place at the first of those two atoms. In the equation, * marks a group on the surface.", "molecules": ["hydrogen"], "series": [{"series": "exchange with a surface group, as the reaction changes (crystal: GaN; face: (11-20); cover of the other sites: none; other atom's group: H; at a surface Ga atom)", "what_changes": "the reaction", "here": "H₂(g) + C₂H₅* → H* + C₂H₆(g)"}, {"series": "exchange with a surface group, as the face changes (reaction: H₂(g) + C₂H₅* → H* + C₂H₆(g); crystal: GaN; cover of the other sites: none; other atom's group: H; at a surface Ga atom)", "what_changes": "the face", "here": "(11-20)"}, {"series": "exchange with a surface group, as the crystal changes (reaction: H₂(g) + C₂H₅* → H* + C₂H₆(g); face: (11-20); cover of the other sites: none; other atom's group: H)", "what_changes": "the crystal", "here": "GaN, at a surface Ga atom"}], "method": {"slab": "The slab has 5 atomic layers, and was built at the bulk's r²SCAN+rVV10 lattice constants. Its lowest layer is held, as is the underside's ending of H. The top's reconstruction and cover were chosen, and weren't tested against others. For this record DFT relaxed all but the 32 held atoms of the slab's 104 (Ga₄₀C₂H₂₂N₄₀), in a periodic cell of 11.01 by 10.35 Å at 90° (1.14 nm²) that is 25 Å high.", "dft": "Plane-wave PAW DFT in our DFT code, with a cutoff of 510 eV (around which the plane waves fade out), a 2×2 mesh of k-points shifted from Γ by 0.5 and 0.5 of a step, Gaussian smearing of 0.02 eV and a dipole correction. Each gas is one molecule in a box, at the same cutoff. Structures were converged on r²SCAN+rVV10's own forces, to 0.03 eV/Å unless a doubt says otherwise, by our optimiser, in which a learned potential only chooses the next point. Each energy is then a single point with a search for lower electronic states, magnetic ones included. The values in HSE06-D3(BJ), rev-vdW-DF2, RPBE and ωB97M-V are such single points on r²SCAN+rVV10's structures, and not those methods' own minima or saddles. RPBE has no dispersion term, so can put a state that dispersion binds, as it does a large adsorbed molecule, far too high.", "search": "Paths were searched with the potential PET-MAD (PET-MAD-S 1.6, learned from r²SCAN without spin), with D3(BJ) added. From 3 choices of reacting atoms it relaxed 112 poses with the bonds half made, tried to climb from 16 of them to saddles, and drove the bonds from 10 other starts, and found 23 paths, repeats included. A first search, which drew the gas to the group's own site, gave a higher path. This one drew it to the bare atoms beside that site. 3 of the lowest paths were then tried in DFT. The record gives one that runs downhill from the gas if there is one, and otherwise the lowest, preferring those without side reactions. Each saddle has a negative curvature in DFT, and was followed down on both sides. A lower path, or another reaction altogether, may exist. Any barrier between the gas and the path's start wasn't searched for in DFT. For the product, DFT also began from a like step's form, with this step's elements put in and relaxed on a learned potential.", "zero_point_terms": "They are harmonic, from the vibrations of 18 atoms at and around the reacting bonds, with all the others held. Each is for r²SCAN+rVV10's own states, and needn't suit a method whose value is between others.", "warnings": "The optimiser's points go through the program's interface for dynamics, which can warn of a trajectory's energy whenever the search jumps to an unrelated structure. A real change of electronic state at a given structure shows against its single point, and is then listed as a doubt."}, "known_errors": ["This sort of step hasn't been checked against measurements. Where 17 of our saddles' energies from the gas were set against experiments, mostly for small molecules on silicon and metals, r²SCAN+rVV10 was off by 0.38 eV on average (70% of their mean size), and too low in 16. On the same structures the error was 0.30 eV (55%) in rev-vdW-DF2, 0.28 eV (51%) in RPBE.", "In 94 random steps of this kind, a second search with two to four times the tries found a path more than 0.1 eV lower, or one with no barrier, in 6, where barriers averaged 1.0 eV. Six slower ones hadn't ended, and neither search can find a mechanism that wasn't among its routes.", "On our structures, mostly of non-metals, VASP's single points repeated 133 of r²SCAN+rVV10's barriers to 0.008 eV on average (1% of their mean size), and 159 reaction energies to 0.012 eV (1%). A finer k-mesh moved such values by under 0.01 eV on average (under 1%), and by 0.17 eV at most.", "Energies are electronic ones, extrapolated to no smearing, with no zero-point, thermal or entropy terms and no spin–orbit coupling. They hold for this slab and coverage, and the slab's size wasn't varied for this case."], "reacting_bonds": {"site_and_mechanism": "the molecule's H atom bonds to the surface group's C atom, and the rest of the molecule stays on the surface", "bonds_to_form": ["H106–C98"], "bonds_to_break": ["H105–H106", "Ga10–C98"], "pairs_that_the_search_drew_together": ["H105–Ga6"]}, "outcome": "One saddle was found on the path.", "values": [{"quantity": "barrier", "definition": "The energy of the saddle less that of the adsorbed complex. The path itself starts 0.05 eV above the latter, and no barrier between those two was calculated.", "eV": {"r²SCAN+rVV10": 1.07, "HSE06-D3(BJ)": 1.11, "rev-vdW-DF2": 1.07, "RPBE": 1.2, "ωB97M-V": 1.4}, "agreement": "The slab's 4 methods with dispersion span 0.33 eV, or 31% of r²SCAN+rVV10's value.", "zero_point_term_to_add_eV": {"r²SCAN+rVV10": -0.03}}, {"quantity": "saddle's energy from the gas", "definition": "The energy of the saddle less that of the reactants apart. It's negative where the saddle lies below the gas's level.", "eV": {"r²SCAN+rVV10": 0.88, "HSE06-D3(BJ)": 0.9, "rev-vdW-DF2": 0.96, "RPBE": 1.26, "ωB97M-V": 1.2}, "agreement": "The slab's 4 methods with dispersion agree on the sign, and span 0.32 eV, or 36% of r²SCAN+rVV10's value. RPBE, without dispersion, has the same sign as r²SCAN+rVV10.", "zero_point_term_to_add_eV": {"r²SCAN+rVV10": 0.07}}, {"quantity": "reverse barrier", "definition": "The energy of the saddle less that of the path's end.", "eV": {"r²SCAN+rVV10": 1.05, "HSE06-D3(BJ)": 1.04, "rev-vdW-DF2": 1.02, "RPBE": 1.19, "ωB97M-V": 1.34}, "agreement": "The slab's 4 methods with dispersion span 0.32 eV, or 30% of r²SCAN+rVV10's value.", "zero_point_term_to_add_eV": {"r²SCAN+rVV10": -0.14}}, {"quantity": "largest rise", "definition": "Each method's own largest rise from one state to a later one, between the reactants and the products, among the states that it calculated. In r²SCAN+rVV10 it's from the adsorbed complex to the saddle.", "eV": {"r²SCAN+rVV10": 1.07, "HSE06-D3(BJ)": 1.11, "rev-vdW-DF2": 1.07, "RPBE": 1.26, "ωB97M-V": 1.4}, "agreement": "The slab's 4 methods with dispersion span 0.33 eV, or 31% of r²SCAN+rVV10's value.", "zero_point_term_to_add_eV": {"r²SCAN+rVV10": -0.03}}, {"quantity": "adsorption energy", "definition": "The energy of the adsorbed complex less that of the reactants apart. It's negative where the gas binds, before it reacts. Only places near the reacting sites were searched.", "eV": {"r²SCAN+rVV10": -0.18, "HSE06-D3(BJ)": -0.21, "rev-vdW-DF2": -0.12, "RPBE": 0.06, "ωB97M-V": -0.2}, "agreement": "The slab's 4 methods with dispersion agree on the sign, and span 0.09 eV, or 50% of r²SCAN+rVV10's value. RPBE, without dispersion, has the opposite sign to r²SCAN+rVV10.", "zero_point_term_to_add_eV": {"r²SCAN+rVV10": 0.1}}, {"quantity": "reaction energy", "definition": "The energy of the products apart less that of the reactants apart. It's negative where the step releases energy. The surface after was relaxed from this path's end, and may not be in its lowest form.", "eV": {"r²SCAN+rVV10": 0.28, "HSE06-D3(BJ)": 0.32, "rev-vdW-DF2": 0.25, "RPBE": -0.14, "ωB97M-V": 0.32}, "agreement": "The slab's 4 methods with dispersion agree on the sign, and span 0.07 eV, or 25% of r²SCAN+rVV10's value. RPBE, without dispersion, has the opposite sign to r²SCAN+rVV10.", "zero_point_term_to_add_eV": {"r²SCAN+rVV10": 0.19}}, {"quantity": "reaction energy to the lowest product found", "definition": "The same equation's energy, to the lowest product found, which DFT relaxed from a form that this or a like step had reached. This case's series take this value. In it Ga10 is bonded to N12, N24 and N7; H105 is bonded to Ga5.", "eV": {"r²SCAN+rVV10": -0.42, "HSE06-D3(BJ)": -0.41, "rev-vdW-DF2": -0.4, "RPBE": -0.78, "ωB97M-V": -0.42}, "agreement": "The slab's 4 methods with dispersion agree on the sign, and span 0.02 eV, or 5% of r²SCAN+rVV10's value. RPBE, without dispersion, has the same sign as r²SCAN+rVV10."}, {"quantity": "reaction energy before anything leaves", "definition": "The energy of the path's end less that of the reactants apart.", "eV": {"r²SCAN+rVV10": -0.16, "HSE06-D3(BJ)": -0.14, "rev-vdW-DF2": -0.07, "RPBE": 0.07, "ωB97M-V": -0.14}, "agreement": "The slab's 4 methods with dispersion agree on the sign, and span 0.09 eV, or 56% of r²SCAN+rVV10's value. RPBE, without dispersion, has the opposite sign to r²SCAN+rVV10.", "zero_point_term_to_add_eV": {"r²SCAN+rVV10": 0.21}}, {"quantity": "desorption energy of what leaves", "definition": "The energy of the products apart less that of the path's end. It includes the surface's relaxation afterwards, and no barrier to it was searched for.", "eV": {"r²SCAN+rVV10": 0.44, "HSE06-D3(BJ)": 0.46, "rev-vdW-DF2": 0.31, "RPBE": -0.22, "ωB97M-V": 0.47}, "agreement": "The slab's 4 methods with dispersion agree on the sign, and span 0.16 eV, or 36% of r²SCAN+rVV10's value. RPBE, without dispersion, has the opposite sign to r²SCAN+rVV10.", "zero_point_term_to_add_eV": {"r²SCAN+rVV10": -0.03}}], "rate_constants": {"about": "log₁₀ of rates in s⁻¹ over one saddle at one site, by harmonic transition-state theory. Each takes its method's energies, and r²SCAN+rVV10's quantum vibrations of the atoms that the zero-point terms cover, with those under 50 cm⁻¹ raised to that. The spread is that of the methods with dispersion. It isn't the whole error, since tunnelling, other paths, anharmonic motion and the other atoms' entropy are left out. None is given where a barrier is too low for the theory, or from a molecule that the method binds by under 3kT. They haven't been checked against measurements, and aren't rates of growth or etching.", "tables": [{"of": "From the gas over the saddle. It's for a free site and an ideal gas at 1 Torr, and holds while adsorbed molecules mostly desorb again. None is given where they would mostly fill the site.", "rates": [{"celsius": 700, "log10_per_second": {"r²SCAN+rVV10": -1.4, "HSE06-D3(BJ)": -1.5, "rev-vdW-DF2": -1.8, "RPBE": -3.4, "ωB97M-V": -3.1}, "spread_in_decades": 1.7}, {"celsius": 900, "log10_per_second": {"r²SCAN+rVV10": -0.6, "HSE06-D3(BJ)": -0.7, "rev-vdW-DF2": -0.9, "RPBE": -2.2, "ωB97M-V": -2.0}, "spread_in_decades": 1.4}, {"celsius": 1100, "log10_per_second": {"r²SCAN+rVV10": 0.0, "HSE06-D3(BJ)": -0.1, "rev-vdW-DF2": -0.3, "RPBE": -1.4, "ωB97M-V": -1.2}, "spread_in_decades": 1.2}]}, {"of": "Backwards from the path's end over the saddle. The molecule can desorb instead, so this doesn't rank gases by how readily they react.", "rates": [{"celsius": 700, "log10_per_second": {"r²SCAN+rVV10": 7.0, "HSE06-D3(BJ)": 7.0, "rev-vdW-DF2": 7.2, "RPBE": null, "ωB97M-V": 5.5}, "spread_in_decades": 1.7}, {"celsius": 900, "log10_per_second": {"r²SCAN+rVV10": 7.8, "HSE06-D3(BJ)": 7.9, "rev-vdW-DF2": null, "RPBE": null, "ωB97M-V": 6.6}}, {"celsius": 1100, "log10_per_second": {"r²SCAN+rVV10": 8.4, "HSE06-D3(BJ)": 8.4, "rev-vdW-DF2": null, "RPBE": null, "ωB97M-V": 7.3}}]}]}, "states": {"about": "All of these are r²SCAN+rVV10's, unless a key names another method. An atom's number is its place in the cell, and a bonded neighbour is any atom within about 1.3 times the sum of the covalent radii, which at a saddle can be a mere contact. Energies count from the surface before the step, with any arriving gas far away. An imaginary wavenumber is from DFT's curvature along a direction that the optimiser's model gave, so its size is a lower limit. Stiff vibrations are the harmonic ones above 1300 cm⁻¹, of the atoms around the reacting bonds alone. A slab's gap and edges are those of the whole thin slab at its k-points, surface states and underside included, so they aren't the material's own. Those points omit Γ, so they can overstate even the slab's gap, and serve only to compare states. Where a molecule has no bound empty level, its LUMO is a state of its box. The dipole is the whole cell's, and is positive where its positive end is on top.", "in_order": [{"state": "the surface before the step", "is": "a minimum", "lengths_Å": {"Ga10–C98": 1.97}, "bonded_neighbours_Å": {"Ga6": "N8 1.83, N3 1.85, N20 1.92", "Ga10": "N12 1.89, N24 2.01, N7 2.07, C98 1.97", "C98": "H104 1.09, H103 1.10, C99 1.53, Ga10 1.97"}, "bader_charges_e": {"Ga6": 1.56, "Ga10": 1.54, "C98": -0.33}, "gap_eV": {"r²SCAN+rVV10": 2.63, "HSE06-D3(BJ)": 3.48}, "band_edges_from_the_vacuum_eV": {"r²SCAN+rVV10": {"highest_filled": -5.61, "lowest_empty": -2.98}, "HSE06-D3(BJ)": {"highest_filled": -6.08, "lowest_empty": -2.6}}, "dipole_e_Å": 0.12}, {"state": "the arriving gas", "is": "a molecule of H₂", "lengths_Å": {"H105–H106": 0.74}, "stiff_vibrations_per_cm": [4431], "bonded_neighbours_Å": {"H105": "H106 0.74", "H106": "H105 0.74"}, "bader_charges_e": {"H105": 0.0, "H106": 0.0}, "homo_lumo_gap_eV": {"r²SCAN+rVV10": 10.91, "HSE06-D3(BJ)": 11.48}}, {"state": "the adsorbed complex", "is": "a minimum off the path, the lowest that was found with the gas whole, which may lie at another site", "energy_eV": -0.18, "lengths_Å": {"H105–H106": 0.76, "H106–Ga5": 2.28, "H105–Ga5": 2.37}, "bonded_neighbours_Å": {"Ga5": "N4 1.83, N7 1.89, N19 1.90", "H105": "H106 0.76", "H106": "H105 0.76"}, "bader_charges_e": {"Ga5": 1.61, "H105": 0.06, "H106": -0.04, "sum over the atoms from the gas": 0.01}, "gap_eV": {"r²SCAN+rVV10": 2.71, "HSE06-D3(BJ)": 3.58}, "dipole_e_Å": 0.19}, {"state": "the path's start", "is": "a minimum", "energy_eV": -0.14, "lengths_Å": {"H106–C98": 3.13, "H105–H106": 0.76, "Ga10–C98": 1.97, "H105–Ga6": 2.32}}, {"state": "the saddle", "is": "a saddle", "energy_eV": 0.88, "lengths_Å": {"H106–C98": 1.42, "H105–H106": 1.07, "Ga10–C98": 2.08, "H105–Ga6": 1.7}, "angles_deg": {"H105–H106–C98": 172, "Ga10–C98–H106": 131}, "imaginary_wavenumber_per_cm": 1064, "bonded_neighbours_Å": {"Ga6": "H105 1.70, N8 1.88, N3 1.90, N20 2.00", "Ga10": "N12 1.87, N24 1.97, N7 2.03, C98 2.08", "C98": "H104 1.11, H103 1.11, C99 1.52, Ga10 2.08", "H105": "Ga6 1.70", "H106": "none"}, "bader_charges_e": {"Ga6": 1.57, "Ga10": 1.59, "C98": -0.59, "H105": -0.37, "H106": 0.28}, "gap_eV": {"r²SCAN+rVV10": 2.78, "HSE06-D3(BJ)": 3.59}, "dipole_e_Å": 0.35}, {"state": "the path's end", "is": "a minimum", "energy_eV": -0.16, "lengths_Å": {"H106–C98": 1.09, "H105–H106": 2.6, "Ga10–C98": 2.64, "H105–Ga6": 1.55}, "bonded_neighbours_Å": {"Ga6": "H105 1.55, N8 1.91, N3 1.94, N20 2.07", "Ga10": "N12 1.83, N24 1.88, N7 1.94", "C98": "H106 1.09, H104 1.09, H103 1.11, C99 1.52", "H105": "Ga6 1.55", "H106": "C98 1.09"}, "bader_charges_e": {"Ga6": 1.52, "Ga10": 1.63, "C98": -0.03, "H105": -0.41, "H106": 0.06}, "gap_eV": {"r²SCAN+rVV10": 2.42, "HSE06-D3(BJ)": 3.25}, "dipole_e_Å": 0.33}, {"state": "the surface after the step", "is": "a minimum", "lengths_Å": {"H105–Ga6": 1.55}, "stiff_vibrations_per_cm": [1966, 3477], "bonded_neighbours_Å": {"Ga6": "H105 1.55, N8 1.91, N3 1.95, N20 2.08", "Ga10": "N12 1.81, N24 1.87, N7 1.93", "H105": "Ga6 1.55"}, "bader_charges_e": {"Ga6": 1.51, "Ga10": 1.58, "H105": -0.39}, "gap_eV": {"r²SCAN+rVV10": 2.29, "HSE06-D3(BJ)": 3.1}, "band_edges_from_the_vacuum_eV": {"r²SCAN+rVV10": {"highest_filled": -5.5, "lowest_empty": -3.2}, "HSE06-D3(BJ)": {"highest_filled": -5.92, "lowest_empty": -2.82}}, "dipole_e_Å": 0.08}, {"state": "the leaving gas", "is": "a molecule of C₂H₆", "lengths_Å": {"H106–C98": 1.09}, "bonded_neighbours_Å": {"C98": "H103 1.09, H104 1.09, H106 1.09, C99 1.52", "H106": "C98 1.09"}, "bader_charges_e": {"C98": 0.06, "H106": -0.02}, "homo_lumo_gap_eV": {"r²SCAN+rVV10": 8.37, "HSE06-D3(BJ)": 8.77}}]}, "structures": {"about": "Positions in Å of the reacting groups and the atoms that hold them, with the vacuum along +z. The slab is periodic in its plane, so two bonded atoms may be printed a cell apart. The minima and saddles are r²SCAN+rVV10's.", "the path's start": "N3 11.95 1.96 13.65; Ga6 10.26 2.72 13.47; N7 4.59 4.54 13.62; N8 10.07 4.54 13.64; Ga10 6.53 5.25 13.83; N12 6.42 7.13 13.63; N20 9.18 1.96 12.07; N24 7.30 4.56 12.11; C98 7.15 4.65 15.60; C99 6.36 5.37 16.69; H100 5.29 5.12 16.66; H101 6.70 5.10 17.69; H102 6.44 6.45 16.60; H103 7.04 3.57 15.67; H104 8.22 4.88 15.67; H105 9.34 1.48 15.20; H106 8.98 2.14 15.33", "the saddle": "N3 11.91 1.98 13.66; Ga6 10.14 2.68 13.70; N7 4.62 4.53 13.63; N8 10.09 4.56 13.60; Ga10 6.51 5.25 13.73; N12 6.43 7.12 13.67; N20 9.18 1.97 12.10; N24 7.31 4.55 12.08; C98 7.51 4.28 15.27; C99 7.11 4.61 16.69; H100 6.07 4.34 16.89; H101 7.72 4.08 17.43; H102 7.21 5.67 16.90; H103 7.08 3.35 14.83; H104 8.46 4.70 14.89; H105 9.16 2.44 15.07; H106 8.45 3.22 15.23", "the path's end": "N3 11.91 1.99 13.65; Ga6 10.09 2.64 13.84; N7 4.60 4.52 13.62; N8 10.06 4.54 13.65; Ga10 6.36 5.33 13.49; N12 6.42 7.14 13.66; N20 9.19 1.98 12.10; N24 7.32 4.54 12.07; C98 7.39 4.66 15.83; C99 6.22 4.92 16.76; H100 5.71 3.99 17.03; H101 6.57 5.39 17.69; H102 5.48 5.60 16.33; H103 7.11 4.00 14.98; H104 7.86 5.58 15.48; H105 9.31 2.07 15.06; H106 8.18 4.07 16.28"}, "notes_on_the_results": {"doubts": ["In its lowest product the fragment is on a neighbouring Ga atom, and the group's own site is bare, so the reaction energy includes any difference between those sites."]}, "run_times": ["relaxations with the learned potential PET-MAD and D3(BJ) (104 atoms): 71 s on 8 vCPUs (AMD EPYC).", "search for the step's paths with the learned potential PET-MAD and D3(BJ), 2 runs (106 atoms): 1,232 to 2,677 s each on 16 vCPUs (AMD EPYC).", "r²SCAN+rVV10 relaxation in our DFT code, with the learned potential PET-MAD choosing the steps, 11 runs (98 to 106 atoms): 43 to 111 s each on 16 vCPUs (AMD EPYC, Intel Xeon, Intel Xeon 6975P-C).", "r²SCAN+rVV10 single point in our DFT code, with a search for lower electronic states, 17 runs (98 to 106 atoms): 70 to 268 s each on 16 vCPUs (AMD EPYC, AMD EPYC 9755, Intel Xeon).", "r²SCAN+rVV10 relaxation of a molecule in our DFT code, with the learned potential PET-MAD choosing the steps, 3 runs (2 to 8 atoms): 15 to 60 s each on 8 vCPUs (AMD EPYC, Intel Xeon).", "r²SCAN+rVV10 single point of a molecule in our DFT code, with a search for lower electronic states, 3 runs (2 to 8 atoms): 18 to 46 s each on 8 vCPUs (AMD EPYC, Intel Xeon).", "r²SCAN+rVV10 search for saddles and their ends in our DFT code, with the learned potential PET-MAD choosing the steps, 2 runs (106 atoms): 507 to 673 s each on 16 vCPUs (AMD EPYC).", "rev-vdW-DF2 single point in our DFT code, with a search for lower electronic states, 2 runs (98 to 104 atoms): 56 to 161 s each on 16 vCPUs (AMD EPYC, AMD EPYC 9755).", "RPBE single point in our DFT code, with a search for lower electronic states, 2 runs (98 to 104 atoms): 51 to 119 s each on 16 vCPUs (AMD EPYC, AMD EPYC 9755).", "HSE06-D3(BJ) single point in our DFT code, with a search for lower electronic states (98 atoms): 19 s on one H100.", "ωB97M-V single point in our DFT code, with a search for lower electronic states (98 atoms): 50 s on one H100.", "rev-vdW-DF2 single point of a molecule in our DFT code, with a search for lower electronic states, 3 runs (2 to 8 atoms): 9 to 12 s each on 8 vCPUs (AMD EPYC).", "RPBE single point of a molecule in our DFT code, with a search for lower electronic states, 3 runs (2 to 8 atoms): 6 to 40 s each on 8 vCPUs (AMD EPYC, Intel Xeon).", "HSE06-D3(BJ) single point of a molecule in our DFT code, with a search for lower electronic states, 3 runs (2 to 8 atoms): 9 to 55 s each on 8 vCPUs (AMD EPYC, Intel Xeon).", "ωB97M-V single point of a molecule in our DFT code, with a search for lower electronic states, 3 runs (2 to 8 atoms): 22 to 36 s each on 8 vCPUs (AMD EPYC).", "HSE06-D3(BJ) single point in our DFT code, with a search for lower electronic states (104 atoms): 27 s on one H200.", "ωB97M-V single point in our DFT code, with a search for lower electronic states (104 atoms): 49 s on one H200.", "rev-vdW-DF2 single points on 4 structures in our DFT code, with a search for lower electronic states, 2 runs (106 atoms): 252 to 277 s each on 16 vCPUs (AMD EPYC).", "RPBE single points on 4 structures in our DFT code, with a search for lower electronic states, 2 runs (106 atoms): 213 to 222 s each on 16 vCPUs (AMD EPYC).", "HSE06-D3(BJ) single points on 4 structures in our DFT code, with a search for lower electronic states (106 atoms): 91 s on one H200.", "ωB97M-V single points on 4 structures in our DFT code, with a search for lower electronic states (106 atoms): 197 s on one H200.", "r²SCAN+rVV10 force constants by finite differences in our DFT code, 10 runs (98 to 106 atoms): 363 to 3,681 s each on 16 vCPUs (AMD EPYC, Intel Xeon).", "r²SCAN+rVV10 force constants by finite differences in our DFT code, 3 runs (2 to 8 atoms): 22 to 99 s each on 8 vCPUs (AMD EPYC).", "HSE06-D3(BJ) single points on 4 structures in our DFT code, with a search for lower electronic states (106 atoms): 87 s on one H100.", "ωB97M-V single points on 4 structures in our DFT code, with a search for lower electronic states (106 atoms): 190 s on one H100.", "search for the lowest product with the learned potential PET-MAD and D3(BJ) (106 atoms): 227 s on 16 vCPUs (AMD EPYC)."]}